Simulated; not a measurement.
{"title": "Selective deposition: H₂ [hydrogen] on what MoO₂Br₂ [dibromodioxomolybdenum] leaves on Cu₂O(100) with 5.6 bridging OH per nm² (a model of copper's native oxide)", "notation": "A star marks what is bound to the surface. ·H marks a molecule or ligand that has taken up a hydrogen. ·H₂ marks one that has taken up two. Where an atom is called the face's, it may be the fragment's.", "series": [{"series": "Selective deposition: H₂ [hydrogen] on what MoO₂Br₂ [dibromodioxomolybdenum] leaves on each surface", "what_changes": "the surface"}, {"series": "Selective deposition: H₂ [hydrogen] on what each precursor leaves on Cu₂O(100) with 5.6 bridging OH per nm² (a model of copper's native oxide)", "what_changes": "the precursor"}, {"series": "Selective deposition: each co-reactant on what MoO₂Br₂ [dibromodioxomolybdenum] leaves on Cu₂O(100) with 5.6 bridging OH per nm² (a model of copper's native oxide)", "what_changes": "the co-reactant"}], "method": {"slab": "The slab was cut from the bulk crystal, with 4 planes of Cu, and an H on each outer O of both sides, so that every Cu is Cu(I) with two bonds. The whole slab was relaxed, and its lower half then held. Three anneals of 1.5 ps from 550 K in r²SCAN+rVV10 found no lower form. It carries the product of the fastest first reaction that was found, O–H* + MoO₂Br₂ → O–MoO₂Br* + HBr. For this record DFT relaxed all but the 56 held atoms of the slab's 123 (Cu₆₄MoH₁₅O₄₂Br), in a periodic cell of 11.96 by 11.96 Å at 90° (1.43 nm²) that is 27.5 Å high.", "dft": "Plane-wave PAW DFT, with a cutoff of 540 eV (around which the plane waves fade out), the Γ point alone, Gaussian smearing of 0.01 eV and a dipole correction. Each gas is one molecule in a box, at the same cutoff. Structures were converged on r²SCAN+rVV10's own forces, to 0.03 eV/Å unless a doubt says otherwise, by our optimiser, in which a learned potential only chooses the next point. Each energy is then a single point with a search for lower electronic states, magnetic ones included. The values in HSE06-D3(BJ), optB88-vdW and rev-vdW-DF2 are such single points on r²SCAN+rVV10's structures, and not those methods' own minima or saddles. ωB97M-V was run only where r²SCAN+rVV10 gives the slab a gap of over 1.2 eV in all the states concerned.", "search_for_poses": "The bound state is the lowest unreacted one that the searches for reactions met, so only places near the reacting sites were tried.", "search_for_reactions": "The sorts of reaction were chosen by rule, from the molecule's groups and the face's sites. Each was searched with the potential PET-MAD (PET-MAD-S 1.6, learned from r²SCAN without spin), with D3(BJ) added, from many docked starts at a few sites of each kind, by climbing from half-made bonds and by driving them. A second search with a learned potential proposed further paths. DFT followed the likeliest paths of the likeliest sorts, going by their tops and by how firmly their products are held. A product is its own path's, and a lower one may lie at another site. A saddle has a negative curvature in DFT, and was followed down on both sides. No barrier was searched for between the gas, the bound state and a path's own start. A lower path, or another reaction altogether, may exist.", "warnings": "The optimiser's points go through the program's interface for dynamics, which can warn of a trajectory's energy whenever the search jumps to an unrelated structure. A real change of electronic state at a given structure shows against its single point, and is then listed as a doubt.", "states": "All of these are r²SCAN+rVV10's, unless a key names another method. An atom's number is its place in the cell, and a bonded neighbour is any atom within about 1.3 times the sum of the covalent radii, which at a saddle can be a mere contact. Energies count from the surface before the step, with any arriving gas far away. An imaginary wavenumber is from DFT's curvature along a direction that the optimiser's model gave, so its size is a lower limit. Atoms' moments are Hirshfeld's. A slab's gap and edges are those of the whole thin slab at its k-points, surface states and underside included, so they aren't the material's own. Where a molecule has no bound empty level, its LUMO is a state of its box. The dipole is the whole cell's, and is positive where its positive end is on top. Lists of vibrations hold the other atoms still, and so can give a smaller imaginary one. Positions are those of the molecule and the atoms that hold it, with the vacuum along +z."}, "known_errors": ["This method's transition states missed our check against measurements: r²SCAN+rVV10 put 18 of 19, mostly of small molecules on silicon and metals, lower against the gas than experiments do, and was off by 0.38 eV on average (76% of their mean size, or 3.7 decades in a rate at 250 °C), and rev-vdW-DF2 by 0.30 eV (59%). A second check judged r²SCAN+rVV10's mean errors by pass marks that we fixed beforehand. Its measurements are mostly of small molecules, and its desorptions mostly of weakly bound ones, near 200 K. The 55 free-energy barriers to desorption from metals were 22% off, mostly too high, which passes, but is no better than guessing one value for all (rev-vdW-DF2 was 30% off, mostly too low, and misses). Without Au and Ag r²SCAN+rVV10's error is 32%, which would miss. The 31 on bare oxides and graphite were 18% off, which passes (rev-vdW-DF2 was 29% off, and misses). The 20 prefactors of desorption were 1.5 decades off, mostly too high, which only just passes, but is no better than guessing one value for all. The 16 free-energy barriers to a first reaction on metals were 26% off, mostly too low, which misses (rev-vdW-DF2 was 26% off, mostly too low, and misses). The 14 free-energy barriers to a layer's decomposition on metals were 51% off, mostly too high, which misses, and is no better than guessing one value for all (rev-vdW-DF2 was 50% off, and misses). The worst was four times too high, in a perfect layer that left its fragments no free site, and 3 more layers gave no value. The 10 chances that a precursor reacts at a collision were 4.2 decades off, too high in 8, which misses, and is no better than guessing one value for all (rev-vdW-DF2 was 4.0 decades off, too high in 8, and misses). About half of those references are our estimates from the dose that saturates a face, whereas the calculation is for its best site. The 12 chances that H₂ or CH₄ reacts at a collision with a metal were 1.6 decades off, too high in 12, which passes (rev-vdW-DF2 was 1.0 decades off, too high in 10, and passes). The 43 full layers' densities were 27% off, which misses. On metals the outcome was right for 42 of 43 molecules that react on heating, and 18 of 27 that leave whole, which misses. Another 5 of its slowest cases hadn't ended. No rate was checked for a precursor of Mo, Ru or Hf, on a native oxide, or for any precursor on a layer.", "In r²SCAN+rVV10, 39 bound states moved by 0.02 eV on average (1% of the binding), and by 0.2 eV at most. The tops of 34 fastest reactions moved by 0.11 eV (11% of the barrier): four were lower by 0.1 to 0.5 eV, and three were higher, the worst by 0.8 and 1.2 eV. Once a slower reaction's top fell by 0.5 eV, which made it the fastest. Both searches share their potentials and their rules for sites, so they can miss the same path.", "Outside the rates, energies are electronic ones, extrapolated to no smearing, with no zero-point, thermal or entropy terms and no spin–orbit coupling. They hold for this slab and coverage, and the slab's size wasn't varied for this case.", "The face is one ideal slab, without steps, defects or impurities other than any that its description names, and it carries one such molecule in each cell.", "These are calculated steps on ideal slabs, and no forecast of whether or where a film grows, even where the methods agree. A rule that we built on such steps called 22 of 50 published cases of selective deposition rightly (44%), where always saying “no selectivity” gets 25."], "doubts": ["A real native oxide is disordered, can have Cu(II) at its top, and has the metal beneath it. This slab has none of those, and no Cu that lacks a bond."], "binding": {"value": {"quantity": "adsorption energy, which is negative where it binds. With its sign turned it's the barrier to desorption, if none lies in the way of adsorption", "eV": {"r²SCAN+rVV10": -0.1, "HSE06-D3(BJ)": -0.07, "optB88-vdW": -0.12, "rev-vdW-DF2": -0.1}, "agreement": "The slab's 4 methods with dispersion agree on the sign, and span 0.05 eV, or 50% of r²SCAN+rVV10's value."}, "held_by": "no bond or hydrogen bond, going by distances", "shortest_distances_Å": {"its H to the face's Cu": 3.04}, "states": {"the surface alone": {"bonded_neighbours_Å": {"Cu83": "O76 1.83, O99 1.84", "Cu89": "O76 1.83, O97 1.84"}, "bader_charges_e": {"Cu83": 0.59, "Cu89": 0.58}, "gap_eV": {"r²SCAN+rVV10": 0.81, "HSE06-D3(BJ)": 1.64}, "band_edges_from_the_vacuum_eV": {"r²SCAN+rVV10": {"highest_filled": -4.61, "lowest_empty": -3.8}, "HSE06-D3(BJ)": {"highest_filled": -5.27, "lowest_empty": -3.63}}, "dipole_e_Å": -0.35}, "the free molecule": {"bonded_neighbours_Å": {"H124": "H125 0.74", "H125": "H124 0.74"}, "bader_charges_e": {"H124": 0.0, "H125": 0.0}, "homo_lumo_gap_eV": {"r²SCAN+rVV10": 10.91, "HSE06-D3(BJ)": 11.49}}, "the bound molecule": {"bonded_neighbours_Å": {"Cu83": "O76 1.83, O99 1.83, Cu91 2.81", "Cu89": "O76 1.83, O97 1.84", "H124": "H125 0.75", "H125": "H124 0.75"}, "bader_charges_e": {"Cu83": 0.59, "Cu89": 0.59, "H124": -0.01, "H125": 0.01, "sum over the atoms from the gas": -0.01}, "gap_eV": {"r²SCAN+rVV10": 0.71, "HSE06-D3(BJ)": 1.52}, "dipole_e_Å": -0.25}}, "vibrations": {"method": "r²SCAN+rVV10, harmonic, with imaginary wavenumbers written as negative", "moving_atoms": "H2", "zero_point_energy_less_the_reactants_eV": 0.05, "wavenumbers_per_cm": [4330, 297, 231, 150, 94, 56]}, "positions_Å": "O76 3.00 14.94 12.87; Cu83 2.94 13.39 13.86; Cu89 2.93 16.49 13.83; Cu91 2.90 10.58 13.84; O97 2.75 17.90 15.00; O99 2.75 12.00 15.03; H124 2.76 15.06 17.08; H125 3.15 14.97 16.45"}, "reactions": [{"sort": "transfer of its hydrogen to the fragment's Br", "equation": "MoO₂Br* + H₂ → MoHO₂* + HBr", "reacting_bonds": {"where_the_path's_search_began": "at the grafted Mo, with the molecule's hydrogen going straight to the Br", "bonds_to_form": ["H125–Br123", "Mo120–H124"], "bonds_to_break": ["H124–H125"], "bonds_free_to_break_or_stay": ["Mo120–Br123"]}, "outcome": "One saddle was found on the path.", "values": [{"quantity": "barrier, from the bound molecule to the highest saddle", "eV": {"r²SCAN+rVV10": 1.43, "HSE06-D3(BJ)": 1.49, "optB88-vdW": 1.5, "rev-vdW-DF2": 1.46}, "agreement": "The slab's 4 methods with dispersion span 0.07 eV, or 5% of r²SCAN+rVV10's value."}, {"quantity": "energy of the highest saddle, from the reactants apart", "eV": {"r²SCAN+rVV10": 1.33, "HSE06-D3(BJ)": 1.43, "optB88-vdW": 1.39, "rev-vdW-DF2": 1.36}, "agreement": "The slab's 4 methods with dispersion agree on the sign, and span 0.10 eV, or 8% of r²SCAN+rVV10's value."}, {"quantity": "reaction energy with all the products on the surface, from the reactants apart", "eV": {"r²SCAN+rVV10": 1.11, "HSE06-D3(BJ)": 1.03, "optB88-vdW": 1.11, "rev-vdW-DF2": 1.1}, "agreement": "The slab's 4 methods with dispersion agree on the sign, and span 0.08 eV, or 7% of r²SCAN+rVV10's value."}, {"quantity": "reaction energy with the by-product in the gas, from the reactants apart", "eV": {"r²SCAN+rVV10": 1.49, "HSE06-D3(BJ)": 1.4, "optB88-vdW": 1.47, "rev-vdW-DF2": 1.39}, "agreement": "The slab's 4 methods with dispersion agree on the sign, and span 0.10 eV, or 7% of r²SCAN+rVV10's value."}, {"quantity": "desorption energy of the by-product, which includes the surface's relaxation afterwards, with no barrier searched for", "eV": {"r²SCAN+rVV10": 0.38, "HSE06-D3(BJ)": 0.38, "optB88-vdW": 0.35, "rev-vdW-DF2": 0.29}, "agreement": "The slab's 4 methods with dispersion agree on the sign, and span 0.09 eV, or 24% of r²SCAN+rVV10's value."}], "states": [{"state": "the path's start", "is": "a minimum", "energy_eV": -0.09, "lengths_Å": {"H125–Br123": 5.4, "Mo120–H124": 4.02, "H124–H125": 0.74, "Mo120–Br123": 2.41}, "bonded_neighbours_Å": {"Mo120": "O121 1.70, O122 1.72, O98 1.84, Br123 2.41", "Br123": "Mo120 2.41", "H124": "H125 0.74", "H125": "H124 0.74"}, "bader_charges_e": {"Mo120": 2.45, "Br123": -0.47, "H124": 0.02, "H125": -0.02, "sum over the atoms from the gas": 0.0}, "gap_eV": {"r²SCAN+rVV10": 0.73, "HSE06-D3(BJ)": 1.54}, "dipole_e_Å": -0.27}, {"state": "the saddle", "is": "a saddle", "energy_eV": 1.33, "lengths_Å": {"H125–Br123": 1.73, "Mo120–H124": 1.84, "H124–H125": 1.0, "Mo120–Br123": 3.08}, "angles_deg": {"H124–H125–Br123": 168, "Mo120–Br123–H125": 41, "H125–H124–Mo120": 90, "Br123–Mo120–H124": 61}, "imaginary_wavenumber_per_cm": 263, "bonded_neighbours_Å": {"Mo120": "O121 1.70, O122 1.71, O98 1.84, H124 1.84, H125 2.10, Br123 3.08", "Br123": "H125 1.73, Mo120 3.08", "H124": "H125 1.00, Mo120 1.84", "H125": "H124 1.00, Br123 1.73, Mo120 2.10"}, "bader_charges_e": {"Mo120": 2.44, "Br123": -0.45, "H124": -0.28, "H125": 0.21}, "gap_eV": {"r²SCAN+rVV10": 0.43, "HSE06-D3(BJ)": 1.2}, "dipole_e_Å": -0.12}, {"state": "the path's end", "is": "a minimum", "energy_eV": 1.11, "lengths_Å": {"H125–Br123": 1.44, "Mo120–H124": 1.73, "H124–H125": 1.78, "Mo120–Br123": 3.97}, "bonded_neighbours_Å": {"Mo120": "O121 1.71, O122 1.71, O98 1.85, H124 1.73", "Br123": "H125 1.44", "H124": "Mo120 1.73", "H125": "Br123 1.44"}, "bader_charges_e": {"Mo120": 2.39, "Br123": -0.17, "H124": -0.36, "H125": 0.16}, "gap_eV": {"r²SCAN+rVV10": 0.57, "HSE06-D3(BJ)": 1.42}, "dipole_e_Å": -0.26}, {"state": "the surface after the step", "is": "a minimum", "lengths_Å": {"Mo120–H124": 1.72}, "bonded_neighbours_Å": {"Mo120": "O121 1.71, O122 1.71, O98 1.85, H124 1.72", "H124": "Mo120 1.72"}, "bader_charges_e": {"Mo120": 2.39, "H124": -0.34}, "gap_eV": {"r²SCAN+rVV10": 0.69, "HSE06-D3(BJ)": 1.6}, "band_edges_from_the_vacuum_eV": {"r²SCAN+rVV10": {"highest_filled": -4.48, "lowest_empty": -3.78}, "HSE06-D3(BJ)": {"highest_filled": -5.12, "lowest_empty": -3.52}}, "dipole_e_Å": -0.25}, {"state": "the leaving gas", "is": "a molecule of HBr", "lengths_Å": {"H125–Br123": 1.42}, "bonded_neighbours_Å": {"Br123": "H125 1.42", "H125": "Br123 1.42"}, "bader_charges_e": {"Br123": -0.13, "H125": 0.13}, "homo_lumo_gap_eV": {"r²SCAN+rVV10": 6.8, "HSE06-D3(BJ)": 7.32}}], "vibrations_at_its_top": {"method": "r²SCAN+rVV10, harmonic, with imaginary wavenumbers written as negative", "moving_atoms": "H2BrMoO", "zero_point_energy_less_the_reactants_eV": 0.06, "wavenumbers_per_cm": [1721, 1431, 1064, 950, 920, 419, 378, 283, 256, 228, 187, 71, 53, 40, -260]}, "positions_Å": {"the saddle": "O98 5.96 9.03 15.06; Mo120 4.76 9.22 16.44; O121 4.74 10.86 16.89; O122 3.15 8.76 16.06; Br123 5.55 6.26 16.82; H124 5.15 8.60 18.13; H125 5.33 7.69 17.77", "the surface after the step": "O98 5.92 8.96 15.07; Mo120 4.71 9.44 16.38; O121 4.66 11.11 16.77; O122 3.14 8.80 16.16; H124 5.31 8.68 17.80"}}, {"sort": "transfer of its hydrogen to the fragment's O", "equation": "MoO₂Br* + H₂ → MoHOBr(OH)*", "reacting_bonds": {"where_the_path's_search_began": "at the grafted Mo, with the molecule's hydrogen going straight to the O", "bonds_to_form": ["H125–O121", "Mo120–H124"], "bonds_to_break": ["H124–H125"]}, "outcome": "One saddle was found on the path. Another proposed path has a saddle 0.10 eV lower in r²SCAN+rVV10, but was passed over, as its product was poorer or its other stages higher or not found.", "doubts": ["Some of these results are doubtful; see the notes after them."], "values": [{"quantity": "barrier, from the bound molecule to the highest saddle", "eV": {"r²SCAN+rVV10": 1.49, "HSE06-D3(BJ)": 1.53, "optB88-vdW": 1.59, "rev-vdW-DF2": 1.52}, "agreement": "The slab's 4 methods with dispersion span 0.10 eV, or 7% of r²SCAN+rVV10's value."}, {"quantity": "energy of the highest saddle, from the reactants apart", "eV": {"r²SCAN+rVV10": 1.39, "HSE06-D3(BJ)": 1.46, "optB88-vdW": 1.47, "rev-vdW-DF2": 1.41}, "agreement": "The slab's 4 methods with dispersion agree on the sign, and span 0.08 eV, or 6% of r²SCAN+rVV10's value."}, {"quantity": "reaction energy with all the products on the surface, from the reactants apart", "eV": {"r²SCAN+rVV10": 0.17, "HSE06-D3(BJ)": 0.38, "optB88-vdW": 0.47, "rev-vdW-DF2": 0.49}, "agreement": "The slab's 4 methods with dispersion agree on the sign, and span 0.32 eV, or 188% of r²SCAN+rVV10's value."}], "notes": ["HSE06-D3(BJ)'s values are less sure, since the program warned of the saddle and the path's end (dispersion reference change, gap may close)."], "states": [{"state": "the saddle", "is": "a saddle", "energy_eV": 1.39, "lengths_Å": {"H125–O121": 1.24, "Mo120–H124": 1.9, "H124–H125": 1.07}, "angles_deg": {"H124–H125–O121": 141, "H125–H124–Mo120": 74}, "imaginary_wavenumber_per_cm": 1528, "bonded_neighbours_Å": {"Mo120": "O122 1.70, O121 1.82, O98 1.85, H125 1.89, H124 1.90, Br123 2.51", "O121": "H125 1.24, Mo120 1.82", "H124": "Mo120 1.90", "H125": "O121 1.24, Mo120 1.89"}, "bader_charges_e": {"Mo120": 2.42, "O121": -0.97, "H124": -0.33, "H125": 0.4, "sum over the atoms from the gas": 0.07}, "gap_eV": {"r²SCAN+rVV10": 0.33, "HSE06-D3(BJ)": 1.05}, "dipole_e_Å": -0.28}, {"state": "the path's end", "is": "a minimum", "energy_eV": 0.17, "lengths_Å": {"H125–O121": 0.96, "Mo120–H124": 1.71, "H124–H125": 2.31}, "bonded_neighbours_Å": {"Mo120": "O122 1.70, O98 1.94, O121 1.98, H124 1.71, Br123 2.58", "O121": "H125 0.96, Mo120 1.98", "H124": "Mo120 1.71", "H125": "O121 0.96"}, "bader_charges_e": {"Mo120": 2.2, "O121": -1.17, "H124": -0.34, "H125": 0.58, "sum over the atoms from the gas": 0.24}, "moments_muB": {"cell": 0.0, "Mo120": 0.79}, "gap_eV": {"r²SCAN+rVV10": 0.1, "HSE06-D3(BJ)": 0.44}, "dipole_e_Å": -0.53}], "notes_on_the_results": {"doubts": ["A lower electronic state turned up at the path's end, and was relaxed there. The path itself was followed in a higher one."]}}], "other_sorts_that_were_searched": [{"sort": "addition of its H–H to the fragment's oxygen", "equation": "MoO₂Br* + H₂ → (MoO₂Br·H₂)*, with its H–H bond parted", "outcome": "The potential ranked it behind those above, so DFT didn't follow it."}], "rates": {"about": "Rates are by transition-state theory, from each named method's energies on r²SCAN+rVV10's structures, with a value for each temperature. The spread is the range of the methods' logarithms. rev-vdW-DF2 and optB88-vdW are close kin, so their agreement shows little. Gases are ideal, with their translation, rigid rotation, symmetry number and spin. Calculated vibrations are r²SCAN+rVV10's harmonic ones, of the whole molecule and of the surface's light atoms that it engages. A small imaginary one counts as real, and any under 50 cm⁻¹ is raised to that. Estimated vibrations come from a rule of ours, which turns a gas's rigid motions into soft vibrations and is fitted to calculated ones, so their prefactors are only typical ones. On 919 calculated states, most of them outside that fit, it misses the free energy's thermal part by 12% on average (about 13-fold in a rate at 280 °C), and by far more with bulky ligands, so it's shifted to match a like calculated state where there is one. Where H₂ meets a precursor's fragment, the estimate for a top or an added product is instead the median of the like calculated ones, which misses those by 7% on average. Every site is taken to cover 0.2 nm², to match the calculated one, to ignore its neighbours and to trap each molecule that strikes it while it's empty. Desorption follows from that by detailed balance. “At once” marks a constant over kT/h, about 10¹³ s⁻¹, where this theory fails and no spread is given. A reaction's rate is how fast an unreacted site is converted for good, if that were its only reaction. A product can fall back until its by-product leaves, or until a further step uses it up, which is assumed to take a second. Only the time that a site spends unreacted is counted, so a rate can exceed that step's. The rate includes the wait for a molecule, so it can't exceed the collisions, and methods that all reach that limit may still differ on the barrier. Tunnelling, other conformers and a weakly bound molecule's free gliding are left out, so the spread isn't the whole error. These are single steps on an ideal face, and not rates of growth.", "celsius": [150, 250, 350, 450], "gas_pressure_Pa": 10, "log10_collisions_with_a_site_per_second": [5.3, 5.2, 5.2, 5.1], "the_whole_molecule": {"vibrations": "calculated", "entropy_of_adsorption_J_per_mol_K_at_250_C_and_1_bar": -65, "desorption": {"log10_prefactor_per_second_at_250_C": 12.4, "arrhenius_activation_energy_eV_at_250_C": {"r²SCAN+rVV10": 0.01, "rev-vdW-DF2": 0.01, "optB88-vdW": 0.03}, "log10_rate_constant_per_second": {"r²SCAN+rVV10": [12.2, 12.3, 12.3, 12.3], "rev-vdW-DF2": [12.2, 12.2, 12.3, 12.2], "optB88-vdW": [12.0, 12.1, 12.2, 12.2], "HSE06-D3(BJ)": [12.6, 12.6, 12.5, 12.5], "spread": [0.6, 0.5, 0.3, 0.3]}}, "log10_share_of_sites_taken_if_it_did_not_react": {"r²SCAN+rVV10": [-6.9, -7.0, -7.1, -7.1], "rev-vdW-DF2": [-6.9, -7.0, -7.1, -7.1], "optB88-vdW": [-6.8, -6.9, -7.0, -7.0], "HSE06-D3(BJ)": [-7.4, -7.4, -7.4, -7.4], "spread": [0.6, 0.5, 0.4, 0.4]}}, "reactions": [{"equation": "MoO₂Br* + H₂ → MoHO₂* + HBr", "vibrations": "calculated", "over_its_transition_state_from_the_bound_molecule": {"log10_prefactor_per_second_at_250_C": 10.0, "arrhenius_activation_energy_eV_at_250_C": {"r²SCAN+rVV10": 1.37, "rev-vdW-DF2": 1.39, "optB88-vdW": 1.44, "HSE06-D3(BJ)": 1.43}, "log10_rate_constant_per_second": {"r²SCAN+rVV10": [-6.3, -3.1, -1.0, 0.5], "rev-vdW-DF2": [-6.6, -3.4, -1.2, 0.3], "optB88-vdW": [-7.1, -3.8, -1.6, 0.0], "HSE06-D3(BJ)": [-7.0, -3.7, -1.5, 0.1], "spread": [0.8, 0.7, 0.6, 0.5]}}, "log10_reverse_rate_constant_per_second": {"r²SCAN+rVV10": [9.7, 10.1, 10.4, 10.6], "rev-vdW-DF2": [9.3, 9.8, 10.2, 10.4], "optB88-vdW": [9.1, 9.6, 10.0, 10.3], "HSE06-D3(BJ)": [7.6, 8.4, 9.0, 9.4], "spread": [2.1, 1.7, 1.4, 1.2]}, "desorption_of_its_by_product": {"log10_prefactor_per_second_at_250_C": 14.5, "arrhenius_activation_energy_eV_at_250_C": {"r²SCAN+rVV10": 0.31, "rev-vdW-DF2": 0.22, "optB88-vdW": 0.28, "HSE06-D3(BJ)": 0.31}, "log10_rate_constant_per_second": {"r²SCAN+rVV10": [10.9, 11.6, 12.0, 12.3], "rev-vdW-DF2": [11.9, 12.4, 12.8, 13.0], "optB88-vdW": [11.2, 11.8, 12.2, 12.5], "HSE06-D3(BJ)": [10.9, 11.6, 12.0, 12.4], "spread": [1.0, 0.8, 0.8, 0.7]}}, "log10_chance_that_a_colliding_molecule_reacts_before_it_leaves": {"r²SCAN+rVV10": [-18.5, -15.4, -13.3, -11.8], "rev-vdW-DF2": [-18.8, -15.6, -13.5, -11.9], "optB88-vdW": [-19.1, -15.9, -13.8, -12.2], "HSE06-D3(BJ)": [-19.6, -16.3, -14.1, -12.4], "spread": [1.1, 0.9, 0.8, 0.6]}, "log10_rate_per_site_per_second_if_it_were_the_only_reaction": {"r²SCAN+rVV10": [-13.2, -10.2, -8.1, -6.6], "rev-vdW-DF2": [-13.5, -10.4, -8.3, -6.8], "optB88-vdW": [-13.9, -10.7, -8.6, -7.0], "HSE06-D3(BJ)": [-14.3, -11.1, -8.9, -7.3], "spread": [1.1, 0.9, 0.8, 0.7]}}, {"equation": "MoO₂Br* + H₂ → MoHOBr(OH)*", "note": "By r²SCAN+rVV10 at 250 °C its product mostly falls back, so its rate rests on the assumed further step, and would be higher if that is quicker.", "vibrations": "calculated and estimated", "over_its_transition_state_from_the_bound_molecule": {"log10_prefactor_per_second_at_250_C": 10.2, "log10_rate_constant_per_second": {"r²SCAN+rVV10": [-7.1, -3.8, -1.6, 0.0], "rev-vdW-DF2": [-7.4, -4.1, -1.8, -0.2], "optB88-vdW": [-8.3, -4.7, -2.4, -0.6], "HSE06-D3(BJ)": [-7.5, -4.1, -1.9, -0.2], "spread": [1.2, 0.9, 0.8, 0.6]}}, "log10_rate_per_site_per_second_if_it_were_the_only_reaction": {"r²SCAN+rVV10": [-14.5, -13.6, -13.1, -12.8], "rev-vdW-DF2": [-18.1, -16.7, -15.7, -15.0], "optB88-vdW": [-17.9, -16.5, -15.6, -14.9], "HSE06-D3(BJ)": [-16.9, -15.7, -14.9, -14.3], "spread": [3.6, 3.1, 2.6, 2.2]}}]}, "notes_on_the_results": {"doubts": ["The fragment is taken as given. By r²SCAN+rVV10 at 250 °C and 10 Pa it forms at 10^4.1 s⁻¹ for each site."]}, "run_times": ["r²SCAN+rVV10 relaxation, with the learned potential PET-MAD choosing the steps, 12 runs (123 to 125 atoms): 61 to 923 s each on 16 vCPUs (AMD EPYC, Intel Xeon).", "r²SCAN+rVV10 single point, with a search for lower electronic states, 18 runs (123 to 125 atoms): 124 to 796 s each on 16 vCPUs (AMD EPYC, Intel Xeon).", "r²SCAN+rVV10 relaxation of a molecule in the DFT code, with the learned potential PET-MAD choosing the steps, 2 runs (2 atoms): 13 to 18 s each on 8 vCPUs (AMD EPYC).", "r²SCAN+rVV10 single point of a molecule in the DFT code, with a search for lower electronic states, 2 runs (2 atoms): 18 to 24 s each on 8 vCPUs (AMD EPYC).", "search for the step's paths with the learned potential PET-MAD and D3(BJ), 3 runs (125 atoms): 695 to 3,144 s each on 16 vCPUs (AMD EPYC, Intel Xeon).", "first guesses at the step's saddles with the learned potential PET-MAD and D3(BJ), 3 runs (125 atoms): 270 to 432 s each on 16 vCPUs (AMD EPYC, Intel Xeon).", "searches for saddles and their ends with a learned potential, and not DFT, 9 runs (125 atoms): 4 to 267 s each on one shared H100.", "turning groups about their bonds, with no energies, 3 runs: 2 to 3 s each on 4 vCPUs (AMD EPYC).", "checks of the proposed structures with the learned potential PET-MAD and D3(BJ), 3 runs (125 atoms): 277 to 369 s each on 8 vCPUs (AMD EPYC).", "r²SCAN+rVV10 search for saddles and their ends in the DFT code, with the learned potential PET-MAD choosing the steps, 2 runs (125 atoms): 1,032 to 1,988 s each on 32 vCPUs (AMD EPYC).", "anneals by molecular dynamics, and relaxations with a learned potential, and not DFT, 2 runs (123 to 125 atoms): 51 to 54 s each on one shared H100.", "rev-vdW-DF2 single point of a molecule in the DFT code, with a search for lower electronic states, 2 runs (2 atoms): 10 to 19 s each on 8 vCPUs (AMD EPYC).", "optB88-vdW single point of a molecule in the DFT code, with a search for lower electronic states, 2 runs (2 atoms): 10 to 19 s each on 8 vCPUs (AMD EPYC).", "HSE06-D3(BJ) single point of a molecule in the DFT code, with a search for lower electronic states, 2 runs (2 atoms): 9 to 20 s each on 8 vCPUs (AMD EPYC).", "rev-vdW-DF2 single point, with a search for lower electronic states (123 atoms): 397 s on 16 vCPUs (Intel Xeon).", "optB88-vdW single point, with a search for lower electronic states (123 atoms): 439 s on 16 vCPUs (Intel Xeon).", "HSE06-D3(BJ) single point, with a search for lower electronic states (123 atoms): 1,414 s on 16 vCPUs (Intel Xeon).", "rev-vdW-DF2 single points on 4 structures in the DFT code, with a search for lower electronic states (125 atoms): 378 s on 16 vCPUs (Intel Xeon).", "optB88-vdW single points on 4 structures in the DFT code, with a search for lower electronic states (125 atoms): 281 s on 16 vCPUs (AMD EPYC).", "HSE06-D3(BJ) single points on 4 structures in the DFT code, with a search for lower electronic states (125 atoms): 6,474 s on 16 vCPUs (Intel Xeon).", "rev-vdW-DF2 single points on 3 structures in the DFT code, with a search for lower electronic states (125 atoms): 1,386 s on 16 vCPUs (Intel Xeon).", "optB88-vdW single points on 3 structures in the DFT code, with a search for lower electronic states (125 atoms): 431 s on 16 vCPUs (AMD EPYC).", "HSE06-D3(BJ) single points on 3 structures in the DFT code, with a search for lower electronic states (125 atoms): 8,062 s on 16 vCPUs (Intel Xeon).", "r²SCAN+rVV10 force constants by finite differences in the DFT code, 8 runs (123 to 125 atoms): 102 to 1,418 s each on 16 vCPUs (AMD EPYC, Intel Xeon).", "r²SCAN+rVV10 force constants by finite differences in the DFT code, 2 runs (2 atoms): 25 to 54 s each on 8 vCPUs (AMD EPYC)."]}